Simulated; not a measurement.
{"formula": "K2Ni3Se4", "space_group": "Fddd", "property": "spin–orbit splittings at the band edges", "method": {"name": "r²SCAN with spin–orbit coupling", "program": "dft", "known_error": "In our tests on 11 semiconductors with no atom heavier than tellurium, r²SCAN's split-off energies were typically 5% under the measured ones (in Carrier and Wei, arXiv:cond-mat/0403409), while its gaps are usually too narrow, and its spin splittings have had only one test against measurement (Sakano et al., arXiv:1205.3005)."}, "notes": ["The bands, and so the gap, were made self-consistent with spin–orbit coupling, with no atom moved.", "The crystal has an inversion, which with time reversal keeps every level twofold, so no band's spins are split.", "Coordinates of k are in the reciprocal axes of the conventional cell."], "values": {"r²SCAN_gap_without_the_coupling_eV": 0.63, "r²SCAN_gap_with_the_coupling_eV": 0.63, "valence_top_at": "near k = (0.67, 0, 0)", "conduction_bottom_at": "near k = (0.24, 0.68, 0.01)", "valence_spin_splitting_meV": 0, "valence_spin_splitting_coefficient_α_eV_Å": 0, "conduction_spin_splitting_meV": 0, "conduction_spin_splitting_coefficient_α_eV_Å": 0}, "structure": {"origin_choice": 2, "cell": {"a": 6.006, "b": 10.458, "c": 26.767}, "sites": [["K", "16g", 0.125, 0.125, 0.5497], ["Ni", "8a", 0.125, 0.125, 0.125], ["Ni", "16g", 0.125, 0.125, 0.3743], ["Se", "32h", 0.1204, 0.2917, 0.0675]], "relaxed_in": "r²SCAN", "starting_structure": "a calculated one from the Materials Project"}, "ground_state": {"method": "r²SCAN", "program": "dft", "energy_above_hull_meV_per_atom": 0, "magnetic_order": "none"}, "notes_on_the_results": {"notes": ["Without the coupling, neither edge is a threefold level that lies clear of the other bands, so no split-off energy is given.", "The remaining notes are on the crystal's structure and ground state.", "At its size, the gap in r²SCAN is typically 20 to 40% too narrow, by our tests, and can be under half the real one."]}, "run_times": {"this_property": ["r²SCAN+SOC single point with band energies (18 atoms, 36 k-points, with a search for the band edges over many further k-points): 46 s on 16 vCPUs (AMD EPYC)."]}}